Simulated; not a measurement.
{"formula": "YSbO4", "space_group": "P-1", "property": "orbital make-up of the electronic states", "method": {"name": "r²SCAN, with Löwdin's projections of the states", "program": "our DFT code", "known_error": "In our tests on 61 crystals, our DFT code and VASP agreed within 0.05 eV on a centre and 1 point on a share nine times in ten, but another choice of orbitals often changes a share by 10 to 60% of itself, and typically moves a centre by 0.1 eV, or by 0.3 for an early metal's d and 0.7 for a metal's p."}, "notes": ["Our DFT code projects the states on free atoms' orbitals, made orthogonal by Löwdin's method, and our own script averages over energy, so counts and shares are approximate.", "A shell's centre is the mean energy of the middle 80% of its filled states, over all its element's atoms, and its marks are the means around their 10% and 90% points. Its count includes its share of the bonds, so a formally empty shell has one too.", "What a shell has below the lowest energy that is counted, as in the 2s bands of N, O and F, is left out, so its count can be short.", "Energies are from the valence-band top, and states are counted down to −12 eV, or −17 for Sb 5s. A shell may have gaps between its marks, so its centre is a mean and needn't be a level. Weight in a distant band can pull a mark far out, and the centre too.", "The shares of the highest filled and the lowest empty state are means over any states that are degenerate with them. Those within 0.3 eV can differ, since a flatter band nearby can outweigh that state.", "The rest of the states lies in shells that aren't named, such as most elements' outer s, or in no orbital, as between the atoms. Most metals' empty p shells aren't projected on, so their neighbours' counts and shares take in part of that weight.", "The d shell of Y is wide enough to take in part of the neighbours' states, so its weight in the filled states can be too high.", "These states are calculated without spin–orbit coupling, which would split Sb 5p.", "The remaining notes are on the crystal's structure and ground state.", "The gap in r²SCAN is typically 20 to 30% too narrow, by our tests."], "structure": {"cell": {"a": 5.35, "b": 7.482, "c": 7.589, "alpha": 81.04, "beta": 88.25, "gamma": 89.72}, "sites": [["Y", "2i", 0.2149, 0.3926, 0.3435], ["Y", "2i", 0.2655, 0.8885, 0.3651], ["Sb", "2i", 0.2379, 0.3047, 0.8364], ["Sb", "2i", 0.2749, 0.8072, 0.8364], ["O", "2i", 0.0078, 0.8807, 0.6703], ["O", "2i", 0.0382, 0.3261, 0.6152], ["O", "2i", 0.0876, 0.8082, 0.0641], ["O", "2i", 0.1304, 0.5605, 0.8316], ["O", "2i", 0.3862, 0.0596, 0.8284], ["O", "2i", 0.4028, 0.3044, 0.0668], ["O", "2i", 0.4722, 0.6225, 0.3153], ["O", "2i", 0.4901, 0.8241, 0.613]], "relaxed_in": "r²SCAN", "starting_structure": "a calculated one from the Materials Project"}, "values": {"filled_shells": {"Y 4d": {"electrons_per_atom": 1.1, "centre_eV": -2.26, "lower_mark_eV": -4.5, "upper_mark_eV": -0.8}, "Sb 5s": {"electrons_per_atom": 0.7, "centre_eV": -7.77, "lower_mark_eV": -9.3, "upper_mark_eV": -4.7}, "Sb 5p": {"electrons_per_atom": 1.1, "centre_eV": -4.38, "lower_mark_eV": -6.4, "upper_mark_eV": -2.5}, "O 2p": {"electrons_per_atom": 5.0, "centre_eV": -1.96, "lower_mark_eV": -5.1, "upper_mark_eV": -0.4}}, "shares_within_0.3_eV_of_the_valence_band_top_percent": {"O 2p": 96, "Y 4d": 2, "the rest": 2}, "shares_within_0.3_eV_of_the_conduction_band_bottom_percent": {"Sb 5s": 34, "O 2p": 32, "Sb 5p": 3, "Y 4d": 1, "the rest": 29}, "shares_of_the_highest_filled_state_percent": {"O 2p": 97, "Y 4d": 1, "the rest": 2}, "shares_of_the_lowest_empty_state_percent": {"Sb 5s": 32, "O 2p": 29, "Sb 5p": 3, "the rest": 35}}, "ground_state": {"method": "r²SCAN", "program": "our DFT code", "energy_above_hull_meV_per_atom": 0, "magnetic_order": "none"}, "run_times": {"this_property": ["Our DFT code, r²SCAN single point with density of states (24 atoms, 80 k-points, 704-point k-mesh for the density of states): 92 s on 16 vCPUs (AMD EPYC)."]}}